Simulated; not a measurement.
{"formula": "K3VO(CO3)(O2)2", "space_group": "Cm", "property": "Seebeck coefficient against doping and temperature", "of": {"carriers": "holes"}, "method": {"name": "Boltzmann equation at a constant relaxation time, on r²SCAN's bands with spin–orbit coupling", "program": "The DFT code and BoltzTraP2 26.3.1", "known_error": "In our only tests with gaps over 1 eV in r²SCAN, on three oxides and TiCoSb, whose gaps reach 2.2 eV, it fell short of all 14 measured coefficients, typically by a third."}, "notes": ["BoltzTraP2 interpolated the bands from 64 k-points that symmetry leaves distinct, and misses further points near the edges by about 1 meV.", "Each mass is that of one parabolic band with as many holes and the same conductivity or Seebeck coefficient.", "The values without an axis are for grains of all orientations side by side. In so low a symmetry the axes are the conductivity's principal ones, which are found anew at each doping and temperature.", "While one sign of carrier conducts, the coefficient depends on how the relaxation time changes with energy, and not on its length. The second set of values has scattering in proportion to the density of states, which in doped crystals missed measurements by more, nearly always falling short, and sometimes had the wrong sign.", "Doping only moves the Fermi level in the static crystal's bands, which is crude at 10²¹ per cm³. Phonon drag and polarons are left out, and whether the crystal can be so doped or so heated isn't calculated.", "The remaining notes are on the crystal's structure and ground state.", "In a chromate or an alkali metal's vanadate, the gap in r²SCAN can be too wide, as four were by 15 to 23% in our tests."], "caution": "Some of these results are doubtful; see the notes after them.", "structure": {"cell": {"a": 8.876, "b": 9.232, "c": 5.583, "beta": 122.79}, "sites": [["K", "2a", 0, 0, 0], ["K", "4b", 0.0341, 0.2831, 0.5446], ["V", "2a", 0.4019, 0, 0.9065], ["C", "2a", 0.7416, 0, 0.2595], ["O", "2a", 0.2971, 0, 0.5618], ["O", "2a", 0.6432, 0, 0.3637], ["O", "2a", 0.6518, 0, 0.9786], ["O", "2a", 0.9099, 0, 0.4076], ["O", "4b", 0.2888, 0.1395, -0.0028], ["O", "4b", 0.4258, 0.2073, 0.9705]], "relaxed_in": "r²SCAN", "starting_structure": "a measured one from the Crystallography Open Database"}, "values": {"net_doping_per_cm3": [1e+18, 1e+19, 1e+20, 1e+21], "seebeck_coefficient_microvolt_per_K": {"300 K": [786, 587, 388, 184], "600 K": [798, 600, 401, 196], "900 K": [816, 617, 418, 216]}, "seebeck_coefficient_with_scattering_by_density_of_states_microvolt_per_K": {"300 K": [768, 570, 371, 170], "600 K": [798, 599, 400, 198], "900 K": [829, 630, 432, 232]}, "seebeck_coefficient_by_axis_microvolt_per_K": {"best conducting": {"300 K": [778, 580, 381, 176], "600 K": [794, 595, 396, 191], "900 K": [812, 614, 415, 213]}, "second": {"300 K": [793, 595, 396, 191], "600 K": [802, 604, 405, 200], "900 K": [818, 619, 420, 218]}, "third": {"300 K": [796, 598, 399, 195], "600 K": [805, 607, 408, 203], "900 K": [822, 623, 425, 222]}}, "conductivity_over_relaxation_time_1e18_per_ohm_m_s": {"300 K": [0.00084, 0.0084, 0.083, 0.75], "600 K": [0.00046, 0.0046, 0.045, 0.41], "900 K": [0.00032, 0.0032, 0.032, 0.29]}, "conductivity_over_relaxation_time_by_axis_1e18_per_ohm_m_s": {"best conducting": {"300 K": [0.0014, 0.014, 0.14, 1.2], "600 K": [0.00072, 0.0072, 0.071, 0.65], "900 K": [0.0005, 0.005, 0.049, 0.45]}, "second": {"300 K": [0.00068, 0.0068, 0.068, 0.63], "600 K": [0.00039, 0.0039, 0.039, 0.36], "900 K": [0.00028, 0.0028, 0.027, 0.25]}, "third": {"300 K": [0.00044, 0.0044, 0.044, 0.4], "600 K": [0.00026, 0.0026, 0.025, 0.23], "900 K": [0.00018, 0.0018, 0.018, 0.17]}}, "fermi_level_below_the_valence_band_top_eV": {"300 K": [-0.2, -0.14, -0.08, -0.02], "600 K": [-0.43, -0.32, -0.2, -0.07], "900 K": [-0.67, -0.49, -0.31, -0.13]}, "conductivity_mass_in_electron_masses": {"300 K": [34, 34, 34, 37], "600 K": [62, 62, 62, 68], "900 K": [88, 88, 89, 97]}, "seebeck_mass_in_electron_masses": {"300 K": [9.6, 9.6, 9.5, 8.3], "600 K": [5.3, 5.3, 5.2, 4.6], "900 K": [4.0, 4.0, 4.0, 3.7]}, "highest_power_factor_over_relaxation_time_1e10_W_per_m_K2_s": {"300 K": 2.6, "600 K": 1.6, "900 K": 1.4}, "doping_at_that_power_factor_per_cm3": {"300 K": 9e+20, "600 K": 9e+20, "900 K": 1e+21}, "seebeck_coefficient_at_that_power_factor_microvolt_per_K": {"300 K": 198, "600 K": 207, "900 K": 216}, "gap_of_these_bands_eV": 2.7}, "ground_state": {"method": "r²SCAN", "program": "dft", "energy_above_hull_meV_per_atom": 56, "magnetic_order": "none"}, "notes_on_the_results": {"notes": ["The holes are so heavy that they may hop rather than move in bands, which the calculation assumes.", "The bands have a gap of 2.70 eV, against a gap of 2.70 eV without spin–orbit coupling.", "Within 0.3 eV of their top, the valence bands have maxima at the zone-boundary point k = (0, 1, 0) (one valley) and at Γ (one valley, 0.28 eV lower). Here k is in the reciprocal axes of the conventional cell. Valleys with a barrier of under 15 meV between them count as one.", "The highest power factor is sought among the dopings of 10¹⁷ to 10²¹ per cm³ that give the coefficient the carriers' own sign, and leave the Fermi level within 0.5 eV of the gap. At 900 K it is still rising at one of those limits."]}, "run_times": {"this_property": ["r²SCAN+SOC single point with band energies, 2 runs (13 atoms, 48 k-points): 15 s (bands at 40 k-points) and 20 s (bands at 64 k-points) on 16 vCPUs (AMD EPYC).", "BoltzTraP2, band interpolation and Boltzmann transport (13 atoms, 10 bands, 64 irreducible k-points): 5 s on 4 vCPUs (Intel Xeon).", "BoltzTraP2, band interpolation and search for valleys (13 atoms, 10 bands, 64 irreducible k-points): 2 s on 4 vCPUs (Intel Xeon).", "Together these used 9.8 vCPU-minutes."]}}